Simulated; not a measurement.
{"formula": "Y4TeSe3", "space_group": "P6_3/mmc", "property": "electric field gradients and quadrupole couplings", "method": {"name": "r²SCAN+rVV10", "program": "dft", "known_error": "In our tests on 74 crystals, 83 quadrupole couplings of various elements lay typically 10% from the measured ones, and within 25% four times in five, though small ones can be far off."}, "notes": ["The gradients are for atoms at rest. Vzz is the tensor's principal value of largest size. A site's number counts its element's sites in the structure's order.", "Spin–orbit coupling is left out, which can move the gradients at and beside Te. In our tests it moved some heavy elements' by next to nothing, and Bi's in Bi₂Se₃ by over half."], "caution": "Some of these results are doubtful; see the notes after them.", "values": {"sites": {"Y1": {"Vzz_1e21_V_per_m2": -1.34, "asymmetry": 0.0}, "Y2": {"Vzz_1e21_V_per_m2": 0.22, "asymmetry": 0.0}, "Te": {"Vzz_1e21_V_per_m2": 8.12, "asymmetry": 0.0}, "Se1": {"Vzz_1e21_V_per_m2": -0.63, "asymmetry": 0.0, "Vzz_axis": "along c"}, "Se2": {"Vzz_1e21_V_per_m2": 0.05, "asymmetry": 0.0, "Vzz_axis": "along c"}}}, "structure": {"cell": {"a": 4.087, "c": 27.548}, "sites": [["Y", "4e", 0, 0, 0.1767], ["Y", "4f", "1/3", "2/3", 0.0631], ["Te", "2c", "1/3", "2/3", 0.25], ["Se", "2a", 0, 0, 0], ["Se", "4f", "1/3", "2/3", 0.6196]], "relaxed_in": "r²SCAN+rVV10", "starting_structure": "a calculated one from the Alexandria database"}, "ground_state": {"method": "r²SCAN+rVV10", "program": "dft", "energy_above_hull_meV_per_atom": 5, "magnetic_order": "none"}, "notes_on_the_results": {"notes": ["At Se1, a coarser mesh of k-points changes the gradient by 7%.", "At Se2, a coarser mesh of k-points changes the gradient by 71%.", "By Löwdin's projections, Se1's p orbital along the axis of Vzz holds 1.58 electrons, and the two across it 1.58 each on average; Se2's p orbital along the axis of Vzz holds 1.55 electrons, and the two across it 1.54 each on average. These counts move charge from anions to cations, so they compare only between sites with like neighbours, and to about 0.03 electron. In our tests an imbalance of under 0.2 electron followed the gradient poorly.", "At Y1, Y2 and Te, a coarser mesh of k-points may change the gradient by up to a quarter, or by 0.04 × 10²¹ V/m² where it is small."]}, "run_times": {"this_property": ["r²SCAN+rVV10 single point with electric field gradients, 2 runs (16 atoms): 16 s (288 k-points) and 23 s (768 k-points) on 16 vCPUs (AMD EPYC).", "r²SCAN+rVV10 single point (16 atoms, 288 k-points): 24 s on 16 vCPUs (AMD EPYC).", "Together these used 17 vCPU-minutes."]}}